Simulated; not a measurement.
{"formula": "Au2Zn8Sn", "space_group": "C2/m", "property": "plasma frequency and Fermi velocity", "method": {"name": "r²SCAN", "program": "The DFT code and BoltzTraP2 26.3.1", "known_error": "In our tests on 28 metals, its plasma frequencies missed the measured ones by 13% in the median and were mostly too high, most of all in the magnets Fe and FeSn, at 1.7 and 2.6 times the measured."}, "notes": ["BoltzTraP2 interpolated the bands from 7098 irreducible k-points. The sums over the Fermi surface are at 300 K, without spin–orbit coupling. The plasma frequency is Drude's, unscreened. All electrons are taken to have one mean free path λ, which isn't calculated. Correlations that make electrons heavier are left out.", "The remaining notes are on the crystal's structure and ground state.", "r²SCAN puts grey tin, the reference for Sn, about 0.1 eV per atom too far below white tin, the metal (against the real difference in Mehl et al., arXiv:2010.07168). So a metal's formation energy can be about 0.1 eV too high for each Sn atom, as our fit to measured intermetallics also finds, with a wide scatter. That changes its energy above the hull only where elemental Sn is a competing phase."], "structure": {"cell": {"a": 11.431, "b": 5.422, "c": 6.086, "beta": 96.2}, "sites": [["Au", "4i", 0.2405, 0, 0.2182], ["Zn", "4i", 0.2829, 0, 0.81], ["Zn", "4i", 0.4749, 0, 0.1959], ["Zn", "8j", 0.1134, 0.2368, 0.4978], ["Sn", "2a", 0, 0, 0]], "relaxed_in": "r²SCAN", "starting_structure": "a calculated one from the Alexandria database"}, "values": {"plasma_frequency_eV": 7.6, "rms_fermi_velocity_1e5_m_per_s": 10.7, "resistivity_times_mean_free_path_1e-16_ohm_m2": 9.7, "lowest_plasma_frequency_eV": 6.61, "highest_plasma_frequency_eV": 8.14, "resistivity_times_mean_free_path_along_best_axis_1e-16_ohm_m2": 8.67, "resistivity_times_mean_free_path_along_worst_axis_1e-16_ohm_m2": 12.4}, "ground_state": {"method": "r²SCAN", "program": "dft", "energy_above_hull_meV_per_atom": 136, "magnetic_order": "none"}, "notes_on_the_results": {"notes": ["The plasma frequency is 8.14 eV along b, 7.96 at 23° from the normal to the ab plane and 6.61 at 3° from [10−1], with a root mean square of 7.60. On their own k-mesh, these sums have 0.33 states per eV and atom at the Fermi level.", "The resistivity times λ is 8.67 × 10⁻¹⁶ Ω m² along b, 8.84 at 26° from the normal to the ab plane and 12.4 along [10−1], with a harmonic mean of 9.70."]}, "run_times": {"this_property": ["r²SCAN single point with band energies, 14 runs (11 atoms, 288 k-points): from 13 s (bands at 320 k-points) to 63 s (bands at 1,419 k-points) on 16 vCPUs, summing to 9.2 min.", "BoltzTraP2, band interpolation and Boltzmann transport, 4 runs (11 atoms, 7 bands): from 10 s (112 irreducible k-points) to 39 s (2,380 irreducible k-points) on 4 vCPUs (AMD EPYC), summing to 70 s.", "BoltzTraP2, band interpolation and Boltzmann transport (11 atoms, 7 bands, 7,098 irreducible k-points): 1.9 min on 32 vCPUs (AMD EPYC).", "Together these used 3.5 vCPU-hours."]}}